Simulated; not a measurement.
{"formula": "LiZn2InTe4", "space_group": "I-42m", "property": "refractive index and optical absorption", "method": {"name": "r²SCAN+rVV10 by independent particles, moved to HSE06's gap, without excitons, local fields, phonons or spin–orbit coupling", "program": "dft", "known_error": "In our tests on 54 crystals with direct gaps over 1.2 eV, it missed the refractive index measured below the gap by 3% on average, while Abbe numbers were about a quarter too high, and absorption near the edge was often only half the measured."}, "notes": ["The onsets share the error of HSE06's gap. In our tests on 150 semiconductors to which it gave 1 to 4 eV, HSE06 missed the measured gap by 0.3 eV on average, and was up to about 1 eV too narrow in ionic ones.", "The remaining notes are on the crystal's structure and ground state.", "The gap in r²SCAN+rVV10 is typically 20 to 30% too narrow, by our tests.", "With spin–orbit coupling a gap in r²SCAN+rVV10 is usually too narrow, so it needn't be nearer the real one than the gap without."], "caution": "Some of these results are doubtful; see the notes after them.", "structure": {"cell": {"a": 6.21, "c": 12.496}, "sites": [["Li", "2a", 0, 0, 0], ["Zn", "4d", 0, 0.5, 0.25], ["In", "2b", 0, 0, 0.5], ["Te", "8i", 0.2426, 0.2426, 0.1314]], "relaxed_in": "r²SCAN+rVV10", "starting_structure": "a calculated one from the Alexandria database"}, "values": {"refractive_index_at_long_wavelengths": 2.67, "electronic_permittivity": 7.15, "refractive_index_at_589_nm": 3.01, "birefringence_at_long_wavelengths": 0.001, "birefringence_at_589_nm": 0.006, "abbe_number": null, "onset_of_direct_absorption_at_1_per_μm_eV": 2.29, "onset_above_band_gap_eV": 0.03, "onset_of_direct_absorption_at_10_per_μm_eV": 2.88, "direct_absorption_at_589_nm_per_μm": 0, "efficiency_of_an_ideal_solar_cell_0.5_μm_thick_by_direct_absorption_percent": 16.2}, "ground_state": {"method": "r²SCAN+rVV10", "program": "dft", "energy_above_hull_meV_per_atom": 8, "magnetic_order": "none"}, "notes_on_the_results": {"notes": ["Every transition is moved up by 0.42 eV, which makes the least direct gap 2.26 eV, as in HSE06. That is also its band gap.", "The transition across r²SCAN+rVV10's least direct gap, at Γ, is allowed: its Kane energy 2|p|²/m is 11.09 eV, as a mean over polarisations. That is summed over the 3 transitions within about 0.03 eV of the lowest.", "The polarisations' onsets lie close together: their spread, from where one reaches 1 per μm to where all do, is 0.01 eV.", "Up to 9 eV, the mean ε₂, smoothed by 0.1 eV, has a peak of 13 at 5.1 eV.", "The mean index rises by 0.3416 from 656 to 486 nm, for an Abbe number of 5.9, which doesn't count, since the crystal absorbs at or near those wavelengths.", "Sunlight (AM1.5G) offers 9.6 mA/cm² above the band gap of 2.26 eV, of which a film 500 nm thick on a mirror, with no reflection at its front, absorbs 9.0. With only the radiative loss of a perfect absorber with that gap, a film's efficiency would be 16.2%.", "Spin–orbit coupling, which is left out, narrows the least direct gap by 0.31 eV, and may move the onsets by as much. The absorption at 589 nm could then be much stronger. A solar cell's efficiency could be far from this one."]}, "run_times": {"this_property": ["HSE06 single point with band energies (8 atoms, 75 k-points, bands at 3 k-points): 15 s on 16 vCPUs (Intel Xeon).", "r²SCAN+rVV10 single point with independent-particle optics (8 atoms, 75 k-points, 95 bands, k·p interpolation between the k-points): 74 s on 4 vCPUs (Intel Xeon).", "r²SCAN+rVV10 single point with independent-particle optics (8 atoms, 75 k-points, 1 k-point for the optics, 16 empty bands): 17 s on 4 vCPUs (AMD EPYC).", "Together these used 10 vCPU-minutes."]}}